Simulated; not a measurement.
{"property": "capture of carriers at a defect's level", "host": "β-Si₃N₄", "formula": "Si3N4", "space_group": "P6_3/m", "defect": "a vacancy of N", "symbol": "v_N", "level": "(0/-1)", "lies_on": "site 2 of N's 2 kinds (3 Si at a mean 1.74 Å in the crystal)", "series": ["Capture at the levels of v_N in β-Si₃N₄", "Capture at the (0/-1) level of v_N in β-Si₃N₄, alone and with a neighbouring defect", "Capture at the (0/-1) level of defects on a site of N in β-Si₃N₄", "Capture at the (0/-1) level of a vacancy on an anion's site, in several hosts"], "method": "Every value is calculated by DFT, and not measured, in our plane-wave PAW DFT code. Each is under its method's name: the screened hybrid HSE06; DD-r²SCAN, which is r²SCAN with a share of 1/ε∞ = 0.248 of unscreened exact exchange; the middle-range hybrid HISS; or plain r²SCAN, whose gap is too narrow. The cell has 168 sites, on r²SCAN's lattice, with one mean-value k-point and smooth cutoffs centred on 480 eV (HSE06 and HISS) and 510 eV (DD-r²SCAN and r²SCAN). Each charge's start came from a search of many sites, shapes and spins in r²SCAN and HSE06, on an earlier build. HSE06 relaxed those starts. To find two states that a downhill path joins, one charge's structure is then given the other charge and relaxed. Each method relaxed both states at those spins, and followed each along the line through the minima, with closed shells kept unpolarised. Lower electronic states were searched for at both minima's structures, and not at the other points. The points take a looser SCF tolerance than the default, which moved a test's energy by under 0.2 meV. Where the carrier leaves its orbital on the defect, the difference of the two curves is extended as a straight line. Levels have Kumagai and Oba's correction (Phys. Rev. B 89, 195205), and count from that method's own band edges. The ions beyond the cell are added, as a second vibration that a point charge displaces, to the relaxation energies, Huang–Rhys factors, light, barriers and cross-sections. Cross-sections follow Alkauskas, Yan and Van de Walle (Phys. Rev. B 90, 075202), on each method's anharmonic curves. All take HSE06's electron–phonon coupling with the bands within 26 meV of the edge, uncorrected for the cell's charge, and a point charge's Sommerfeld factor at HSE06's harmonic mean mass. That analysis is by our own code. There is no spin–orbit coupling, dispersion term, vibrational entropy or narrowing of the gap by vibrations.", "lab_check": {"result": "This kind missed most of the marks that were set before it was compared with measurements. Only its levels passed. The figures are HSE06's, mostly for Si, Ge and GaN, and no gate oxide or silicon nitride was checked.", "levels": "Passed in HSE06 and DD-r²SCAN, and missed in the other two. 55 of 57 were found, and missed by 0.13 eV on average (10% of the gap), and by up to 0.67. DD-r²SCAN's missed by 0.13, HISS's by 0.18 and r²SCAN's by 0.28. Differences within a host missed by 0.14 eV, which is 90% of their mean size, though those over 0.2 eV had the right sign in 93% of pairs. The only three in oxides (Ga₂O₃ and ZnO) were all about 0.4 eV too shallow (34 to 71% of their depth). HSE06's gaps of GaN and AlN are 8% too narrow, and the other hybrids' 5 to 16% too wide. Oxides' gaps may be further off.", "relaxation_energies": "Missed. 20 were too large by 0.17 eV on average (53% of the measured mean), as an offset and not a factor, and the other hybrids' were larger still. In GaN about 0.07 eV of that comes from how the measured ones are defined. Changes within a host were good to 28%, and those over 0.1 eV had the right sign in 96% of pairs. Ten phonon energies were 37% too low, largely as they leave out the ions beyond the cell.", "light": "Missed. All 16 energies were too low, by 0.45 eV on average (17%; DD-r²SCAN's missed by 12% and HISS's by 11%) and by up to 1.3 in ZnO, though changes over 0.2 eV within a host all had the right sign. Ten widths in GaN were within 11% on average, but their order was unreliable.", "cross_sections": "Missed badly. 30 of 44 got a value. The 16 that release under three times their relaxation energy were off by a median factor of 10, and by up to 10⁵. The other 14 were off by a median factor of about 6,000, and by up to 10¹⁰ or more, nearly all too low, as were all 7 at attractive centres.", "barriers": "Missed. The cross-sections' own had a value for only 11, which missed by 0.02 eV on average, or as much as their size. Of the 16 classical barriers on the curves, 8 were under 0.1 eV, and the rest were 0.12 to 2.3 eV. So a high barrier or a small cross-section here doesn't show that the real capture is slow."}, "known_error": "A random sample, of 69 levels of 25 defects, was repeated in HSE06 in a cell about twice as large, at one k-point. In gaps over 2 eV the levels moved by 0.3% of the gap on average, the relaxation energies by 1.5% of their mean and the barriers by 5% of theirs. In narrower gaps those were 1.3%, 7% and 27%, the last mostly in a few cases. Cross-sections typically moved under twofold, but at worst by over 10⁵ (in Ge). By the later, fuller set of those repeats, about one in nine distances between the minima, and one in seven Huang–Rhys factors, moved by 10% or more. Searching 26 crossings in all coordinates changed their barriers by about 20% of their mean, and lowered 5 by over 0.1 eV. In a small cell, VASP's HSE06 repeated 172 sums of the two relaxation energies to 0.3% of their mean in the wider gaps, and to 0.5% in the narrower. In one more it ended in another electronic state, and was 55% higher. A barrier that rests on an extended curve is rough. Searching 61 defects again, with three times the random moves, found a lower state at 7 of their 183 stable charges (4%).", "definitions": "Q is the mass-weighted distance along the straight line from the higher charge's minimum (x = 0) to the lower's (x = 1). A charge's relaxation energy is its energy at the other's structure above its own minimum. Its phonon energy is from the cell's curvature along Q about that minimum, and its Huang–Rhys factor counts the phonons in its relaxation. A barrier on the curves is the least classical energy at which the two states meet, with the carrier at its band's edge. Tunnelling or a crossing off the line can make a real activation energy far lower, and a repulsive centre's field adds to it. Marcus's is (released − λ)²/4λ, for the mean relaxation energy λ, where the two are within twofold. A capture is inverted if it releases more than the final charge's relaxation energy. Light's energies are vertical ones, between the level and that band's edge. They're given where they lie in the gap and both charges keep the carrier on the defect, and don't show that it glows. A width is at half height, for a Gaussian. It takes one vibration along the line for all those in the cell, and so is narrower than they would give wherever soft and stiff ones both take part. A cross-section is for direct capture by many phonons alone, into one final structure, and is the coefficient over √(3kT/m), with the density-of-states mass. It leaves out capture through excited or hydrogen-like states, other vibrations, Auger capture and light, so a real one can be far larger. The carrier is taken to be in its band, though many oxides trap holes by themselves. A host's atom between the sites, with an empty site beside it, has sometimes just swung aside by about 1 Å, with its bonds whole. A small v is a vacancy.", "notes_with_values_in_HSE06_unless_they_name_another_method": ["Some of these results are doubtful; see the notes after them."], "band_gap_eV": {"HSE06": 5.77, "DD-r²SCAN": 6.95, "HISS": 6.62, "r²SCAN": 4.99}, "level_above_valence_band_eV": {"HSE06": 2.96, "DD-r²SCAN": 3.67, "HISS": 3.58, "r²SCAN": 2.44}, "distance_between_the_minima_u½Å": {"HSE06": 1.61, "DD-r²SCAN": 1.7, "HISS": 1.67, "r²SCAN": 1.64}, "longest_move_of_an_atom_Å": {"HSE06": 0.22, "DD-r²SCAN": 0.24, "HISS": 0.24, "r²SCAN": 0.23}, "part_of_each_relaxation_energy_from_ions_beyond_the_cell_eV": 0.21, "states": [{"charge": 0, "net_spin_μB": 1, "structure_in_HSE06": "A 3-fold site of N is empty.", "relaxation_energy_eV": {"HSE06": 0.99, "DD-r²SCAN": 1.07, "HISS": 1.09, "r²SCAN": 0.97}, "phonon_energy_meV": {"HSE06": 48, "DD-r²SCAN": 48, "HISS": 49, "r²SCAN": 47}, "Huang_Rhys_factor": {"HSE06": 18.0, "DD-r²SCAN": 20.0, "HISS": 20.0, "r²SCAN": 18.0}}, {"charge": -1, "net_spin_μB": 0, "structure_in_HSE06": "A 3-fold site of N is empty. Of the host's other atoms, these have drawn together: Si–Si from 3.05 to 2.53 Å and Si–Si from 3.05 to 2.53 Å.", "relaxation_energy_eV": {"HSE06": 1.01, "DD-r²SCAN": 1.09, "HISS": 1.1, "r²SCAN": 1.01}, "phonon_energy_meV": {"HSE06": 54, "DD-r²SCAN": 54, "HISS": 55, "r²SCAN": 53}, "Huang_Rhys_factor": {"HSE06": 17.0, "DD-r²SCAN": 18.0, "HISS": 18.0, "r²SCAN": 17.0}}], "electron_capture": {"reaction": "v_N(0) + e⁻ → v_N(-1)", "centre": "neutral", "energy_released_eV": {"HSE06": 2.81, "DD-r²SCAN": 3.28, "HISS": 3.05, "r²SCAN": 2.55}, "barrier_rests_on_an_extended_curve_in": "HSE06, DD-r²SCAN and HISS", "Marcus's_barrier_eV": {"HSE06": 0.82, "DD-r²SCAN": 1.12, "HISS": 0.87, "r²SCAN": 0.61}, "emitted_light_eV": {"HSE06": 1.79, "DD-r²SCAN": 2.19, "HISS": 1.94, "r²SCAN": 1.54}, "its_width_at_0_K_eV": {"HSE06": 0.6, "DD-r²SCAN": 0.62, "HISS": 0.62, "r²SCAN": 0.6}, "absorbed_light_that_frees_the_carrier_eV": {"HSE06": 3.79, "DD-r²SCAN": 4.35, "HISS": 4.14, "r²SCAN": 3.53}, "doubts_on_the_cross_section": "The coupling along the line is very weak, as it is where symmetry forbids it, so other vibrations, or a band just past the edge, may carry the capture.", "direct_multiphonon_cross_section_at_300_K_cm²": {"HSE06": 2.2e-23, "DD-r²SCAN": "under 1e-24", "HISS": 5.2e-24, "r²SCAN": 4.4e-22}, "in_HSE06": {"coupling_eV_per_u½Å": 0.0019, "coupling_taken_at": "v_N(-1)", "Sommerfeld_factor_at_300_K": 1.0, "coefficient_at_300_K_cm³_per_s": 3e-16, "cross_section_cm²": {"150 K": 9.3e-24, "450 K": 8.4e-23}, "its_activation_energy_near_300_K_eV": 0.06}}, "hole_capture": {"reaction": "v_N(-1) + h⁺ → v_N(0)", "centre": "attractive", "energy_released_eV": {"HSE06": 2.96, "DD-r²SCAN": 3.67, "HISS": 3.58, "r²SCAN": 2.44}, "Marcus's_barrier_eV": {"HSE06": 0.96, "DD-r²SCAN": 1.55, "HISS": 1.4, "r²SCAN": 0.53}, "emitted_light_eV": {"HSE06": 1.98, "DD-r²SCAN": 2.6, "HISS": 2.49, "r²SCAN": 1.46}, "its_width_at_0_K_eV": {"HSE06": 0.6, "DD-r²SCAN": 0.62, "HISS": 0.63, "r²SCAN": 0.59}, "absorbed_light_that_frees_the_carrier_eV": {"HSE06": 3.98, "DD-r²SCAN": 4.76, "HISS": 4.68, "r²SCAN": 3.45}, "doubts_on_the_cross_section": "In HSE06 the capture releases over three times its relaxation energy, where one vibration gives far too little, and other routes usually take over. An attractive centre often captures much faster through its hydrogen-like states.", "direct_multiphonon_cross_section_at_300_K_cm²": {"HSE06": 1.8e-20, "DD-r²SCAN": 4e-24, "HISS": 3.9e-23, "r²SCAN": 9.6e-18}, "its_range_among_the_hybrids_in_decades": 3.7, "in_HSE06": {"coupling_eV_per_u½Å": 0.044, "coupling_taken_at": "v_N(0)", "Sommerfeld_factor_at_300_K": 21.0, "coefficient_at_300_K_cm³_per_s": 2.1e-13, "cross_section_cm²": {"150 K": 1.4e-20, "450 K": 4.8e-20}, "its_activation_energy_near_300_K_eV": 0.04}}, "agreement_between_methods": {"the_level_lies": {"in the gap's upper half": "HSE06, DD-r²SCAN and HISS", "in the gap's lower half": "r²SCAN"}, "the_lower_barrier_on_the_curves_is": {"the electron's": "HSE06, DD-r²SCAN, HISS and r²SCAN"}, "the_electron's_capture_is": {"inverted": "HSE06, DD-r²SCAN, HISS and r²SCAN"}, "the_hole's_capture_is": {"inverted": "HSE06, DD-r²SCAN, HISS and r²SCAN"}, "range_of_λ_among_the_hybrids_as_percent_of_its_mean": 9}, "atoms_in_HSE06": {"orbital_that_takes_the_carrier": "By Löwdin's projections at x = 0.5 and one k-point, which can make like atoms differ, it has 27% on Si3 (mostly p), 27% on Si2 (mostly p) and 11% on Si1 (mostly p), and 2% on the half of the atoms that is furthest from the defect.", "bonds_and_near_distances_that_change_most_Å_from_0_to_-1": ["Si3–Si1 2.777 → 2.525", "Si1–Si2 2.772 → 2.527", "Si1–N3 1.778 → 1.875", "N2–Si1 1.779 → 1.874", "Si1–N1 1.760 → 1.818", "Si3–N5 1.759 → 1.804", "Si2–N4 1.760 → 1.805", "Si3–N6 1.744 → 1.780", "Si3–Si2 3.023 → 3.048"], "shortest_distances_between_a_vacancy's_neighbours_Å": ["Si–Si 2.77 → 2.53 (3.05 in the perfect crystal)", "Si–Si 2.78 → 2.53 (3.05 in the perfect crystal)", "Si–Si 3.02 → 3.05 (2.91 in the perfect crystal)"], "columns": "atom | place at x = 0, in Å from the defect's middle | move to x = 1, in Å | moments at x = 0 and 1, in μB | Bader charges likewise", "nearest_atoms": ["Si1 | -1.36 0.59 0.00 | 0.21 -0.08 0.00 | 0.11 0.00 | 2.43 2.38", "Si2 | 0.75 -0.38 1.51 | -0.07 0.06 0.01 | 0.25 0.00 | 2.34 2.01", "Si3 | 0.75 -0.38 -1.51 | -0.08 0.06 -0.01 | 0.25 0.00 | 2.34 2.01", "N1 | -1.30 2.35 0.00 | 0.04 -0.03 0.00 | 0.01 0.00 | -2.38 -2.37", "N2 | -2.31 0.14 -1.43 | 0.00 -0.01 0.00 | 0.03 0.00 | -2.37 -2.36", "N3 | -2.31 0.14 1.43 | 0.01 -0.01 -0.01 | 0.03 0.00 | -2.37 -2.36", "N6 | 2.38 0.24 -1.45 | -0.02 0.01 -0.01 | 0.02 0.00 | -2.38 -2.38"]}, "curves_in_HSE06": {"columns": "x | Q in u½Å | the cell's energy in eV above its own minimum, of v_N(0) | of v_N(-1). Brackets mark a point that the curve leaves out, as one charge's electrons are changing their state there or before it, and a dash one that wasn't obtained.", "points": ["-2.10 | -3.37 | 2.503 | (5.472)", "-1.48 | -2.38 | 1.372 | (4.030)", "-0.93 | -1.50 | 0.581 | 2.689", "-0.43 | -0.70 | 0.131 | 1.576", "0.00 | 0.00 | 0.000 | 0.809", "0.25 | 0.40 | 0.046 | 0.468", "0.50 | 0.80 | 0.188 | 0.214", "0.75 | 1.21 | 0.431 | 0.055", "1.00 | 1.61 | 0.779 | 0.000", "1.40 | 2.25 | 1.565 | 0.152", "1.79 | 2.88 | 2.599 | 0.615", "2.18 | 3.50 | 3.869 | 1.414", "2.57 | 4.13 | (5.311) | 2.614"]}, "host_crystal": {"primitive_cell_Å": ["0.0000 0.0000 -2.9061", "3.8027 -6.5865 0.0000", "-7.6055 0.0000 0.0000"], "supercell_matrix": [[0, 2, 1], [0, 1, -1], [-4, -1, 0]], "nearest_image_Å": 13.2, "means_over_directions_in_r²SCAN": {"optical_permittivity": 4.02, "static_permittivity": 7.75, "mean_longitudinal_optical_phonon_meV": 130}, "masses_of_one_band_and_valley_in_HSE06": {"electron": {"density_of_states": 0.71, "harmonic_mean": 0.47}, "hole": {"density_of_states": 1.0, "harmonic_mean": 0.96}}}, "notes_on_the_results": {"notes_with_values_in_HSE06_unless_they_name_another_method": ["This v_N(0) lies 0.03 eV above the lowest that was found at that charge, which lies on site 1 of N's 2 kinds (3 Si at a mean 1.73 Å in the crystal). The level between the two charges' lowest states, which needs a change of site, is at 2.99 eV from the valence band's edge."]}, "run_times": ["HSE06 relaxation and search for lower electronic states in our DFT code, 3 runs (167 atoms): 19 to 27 s each on one H200.", "HSE06 in our DFT code: both charges' relaxations, the points of both curves, and the searches for lower electronic states (167 atoms): 138 s on one H200.", "HSE06 relaxation of the perfect supercell, and band edges in the primitive cell, in our DFT code (168 atoms): 27 s on one H200.", "HSE06 electron–phonon couplings with the band edges in our DFT code (167 atoms): 77 s on one H200.", "DD-r²SCAN in our DFT code: both charges' relaxations, the points of both curves, and the searches for lower electronic states (167 atoms): 163 s on one H200.", "DD-r²SCAN relaxation of the perfect supercell, and band edges in the primitive cell, in our DFT code (168 atoms): 17 s on one H200.", "HISS in our DFT code: both charges' relaxations, the points of both curves, and the searches for lower electronic states (167 atoms): 224 s on one H200.", "HISS relaxation of the perfect supercell, and band edges in the primitive cell, in our DFT code (168 atoms): 37 s on one H200.", "r²SCAN in our DFT code: both charges' relaxations, the points of both curves, and the searches for lower electronic states (167 atoms): 326 s on 32 vCPUs (AMD EPYC).", "r²SCAN relaxation of the perfect supercell, and band edges in the primitive cell, in our DFT code (168 atoms): 12 s on 32 vCPUs (AMD EPYC)."]}